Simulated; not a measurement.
{"formula": "Zr6CrIn2", "space_group": "P-62m", "property": "plasma frequency and Fermi velocity", "method": {"name": "r²SCAN", "program": "The DFT code and BoltzTraP2 26.3.1", "known_error": "In our tests on 28 metals, its plasma frequencies missed the measured ones by 13% in the median and were mostly too high, most of all in the magnets Fe and FeSn, at 1.7 and 2.6 times the measured."}, "notes": ["BoltzTraP2 interpolated the bands from 613 irreducible k-points. The sums over the Fermi surface are at 300 K, without spin–orbit coupling. The plasma frequency is Drude's, unscreened. All electrons are taken to have one mean free path λ, which isn't calculated. Correlations that make electrons heavier are left out.", "These are the figures of the magnetic order that is given, and can change much with that order.", "The remaining notes are on the crystal's structure and ground state.", "r²SCAN puts the magnetic metals Cr, Fe and Co too low in energy beside many of their compounds, so one that has been made can seem unstable, most of all where that element is among its competing phases.", "r²SCAN can give a metal moments that are too large, or that the real one lacks, and can choose the wrong order."], "structure": {"cell": {"a": 8.167, "c": 3.475}, "sites": [["Zr", "3f", 0.3798, 0, 0], ["Zr", "3g", 0.7442, 0, 0.5], ["Cr", "1a", 0, 0, 0], ["In", "2d", "1/3", "2/3", 0.5]], "relaxed_in": "r²SCAN", "starting_structure": "a calculated one from the Alexandria database"}, "values": {"plasma_frequency_eV": 1.64, "rms_fermi_velocity_1e5_m_per_s": 1.71, "resistivity_times_mean_free_path_1e-16_ohm_m2": 34.3, "lowest_plasma_frequency_eV": 1.22, "highest_plasma_frequency_eV": 2.27, "resistivity_times_mean_free_path_along_best_axis_1e-16_ohm_m2": 19.4, "resistivity_times_mean_free_path_along_worst_axis_1e-16_ohm_m2": 55.9}, "ground_state": {"method": "r²SCAN", "program": "dft", "energy_above_hull_meV_per_atom": 84, "magnetic_order": "antiferromagnetic"}, "notes_on_the_results": {"notes": ["The plasma frequency is 1.22 eV in the ab plane and 2.27 along c, with a root mean square of 1.64. On their own k-mesh, these sums have 0.79 states per eV and atom at the Fermi level.", "The resistivity times λ is 55.9 × 10⁻¹⁶ Ω m² in the ab plane and 19.4 along c, with a harmonic mean of 34.3."]}, "run_times": {"this_property": ["r²SCAN single point with band energies, 8 runs (18 atoms, 240 k-points, spin-polarised): from 2.1 min (bands at 102 k-points) to 6.5 min (bands at 306 k-points) on 16 vCPUs (Intel Xeon), summing to 36 min.", "BoltzTraP2, band interpolation and Boltzmann transport, 4 runs (18 atoms): from 3 s (22 bands, 48 irreducible k-points) to 5 s (24 bands, 613 irreducible k-points) on 4 vCPUs (AMD EPYC), summing to 16 s.", "Together these used 9.7 vCPU-hours."]}}